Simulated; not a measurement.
{"formula": "AgAuO2", "space_group": "P2_1/c", "property": "point defect", "of": {"defect": "Cd on Ag's site"}, "method": {"name": "r²SCAN supercell at one k-point, searched from several starting structures in PBEsol, relaxed in VASP, given its energies by single points in our DFT code, corrected for its size, and set against HSE06's band edges", "program": "VASP 6.6.1 for the supercells' structures, with our DFT code for their energies, our DFT code for the band edges and the permittivity, and pydefect 0.10.1 for the correction", "known_error": "Twenty donors' levels were 0.15 eV from measured ones on average, but the seven deeper than 0.1 eV were 0.4 off and the worst 1.4; formation energies were 0.5 eV off for Schottky and Frenkel pairs, nearly all in halides, and a like calculation of neutral oxygen vacancies was 0.8 eV off. All those tests but the oxygen vacancies' had VASP's energies for the supercells, and not our DFT code's. The cells weren't relaxed again in our DFT code, which would usually change the energies only slightly."}, "notes": ["Charges from +1 to −1 were calculated, in a supercell of 64 atoms whose images lie 10.3 Å apart. There, at one mean-value k-point, away from Γ, VASP relaxed nine defect structures with PBEsol, and then, with r²SCAN, the best at each charge that the defect held. A relaxation stops, often at its first step in the second functional, once it is predicted to gain under 4 meV more in the first or 8 meV in the second, and that gain is counted. One that runs out of steps may have up to 50 meV left. The size correction (after Kumagai and Oba) uses a static permittivity of 8.6 to 17.8 by axis.", "Only the nearest neighbours are listed, so longer bonds may be left out.", "The remaining notes are on the crystal's structure and ground state.", "r²SCAN puts Cu's and Ag's filled d levels too high, so such a compound's gap is typically 0.8 to 1.5 eV too narrow, and can close."], "caution": "Some of these results are doubtful; see the notes after them.", "values": {"host_band_gap_eV": 1.81, "stable_charges": [1, 0], "further_charges_may_be_stable": true, "transition_levels": [{"charges": "+1/0", "above_valence_band_eV": 1.73, "below_conduction_band_eV": 0.08, "kind": "shallow donor"}], "formation_energy_with_fermi_level_at_valence_band_top_eV": {"+1": 0.12, "0": 1.85}, "formation_energy_with_fermi_level_in_mid_gap_eV": 1.03, "growth_for_these_energies": {"chemical_potentials_from_elements_at_0_K_eV": {"Cd": -2.41, "Ag": -0.05}, "in_equilibrium_with": ["solid AgAu (structure by analogy)", "solid Ag₃O from the Materials Project", "solid CdAu₂O₄ (structure by analogy)"]}}, "structure": {"cell": {"a": 5.663, "b": 3.852, "c": 5.478, "beta": 104.6}, "sites": [["Ag", "2a", 0, 0, 0], ["Au", "2d", 0.5, 0, 0.5], ["O", "4e", 0.3021, 0.2062, 0.7202]], "relaxed_in": "r²SCAN", "starting_structure": "a calculated one from the Materials Project"}, "ground_state": {"method": "r²SCAN", "program": "our DFT code", "energy_above_hull_meV_per_atom": 0, "magnetic_order": "none"}, "notes_on_the_results": {"notes": ["Aligned by the mean electrostatic potential, HSE06's valence-band top lies 0.76 eV below r²SCAN's, and its conduction-band bottom 0.30 eV above r²SCAN's, whose gap is 0.76 eV with the supercell's settings. These values leave out spin–orbit coupling, which widens the ground state's gap by 0.03 eV. Unless it is said below, a deep level stays put while those edges move, so its depth changes by that edge's shift.", "The formation energies and levels are from single points in our DFT code with r²SCAN, at the same k-point, on the structures that VASP relaxed: the perfect cell's and the defect's at a charge of +1. The elements' energies are our DFT code's too, as the chemical potentials are. The structures, the spins, the orbitals that decide which states count and the band masses are VASP's. So are r²SCAN's own gap and band edges above.", "The level (+1/0) is shallow: no deeper state of its electron was found by a search that began in PBEsol, and a hydrogen-like model with a calculated band mass of 0.73 free-electron masses binds it by roughly 0.082 eV.", "At a charge of +1, it has 4 O at 2.12 to 2.58 Å, where Ag had 4 O at 2.15 to 2.69 Å.", "By these energies the crystal can't form from O₂ at 1000 K and 1 bar (−1.10 eV for O), so the growth that needs the least of that gas is taken, whether or not it is the best.", "At a charge of −1 the extra electrons spread widely from each of the search's usual starting structures that settled in PBEsol, whose conduction band lies too low. So three distorted starting structures were relaxed again at a k-point where that band lies 0.35 eV higher. None gave a settled structure with those electrons localised in the gap. A DX centre isn't ruled out.", "The remaining notes are on the crystal's structure and ground state.", "Only estimates put some other structures of this formula higher, so one may still be lower. They rest partly on a stored DFT result in VASP's r²SCAN, shifted by a fit to the scale of our DFT code's r²SCAN, and partly on a structure that a learned potential relaxed, and DFT didn't."]}, "run_times": {"this_property": ["Our DFT code, r²SCAN single point (8 atoms, 90 k-points): 6 s on 4 vCPUs (AMD EPYC).", "Our DFT code, HSE06 single point with band energies (8 atoms, 147 k-points, bands at 3 k-points): 68 s on 16 vCPUs (AMD EPYC).", "Our DFT code, r²SCAN single point with band energies (8 atoms, 160 k-points, bands at 4 k-points): 8 s on 4 vCPUs (AMD EPYC).", "Our DFT code, r²SCAN DFPT Γ-point phonons, permittivity and Born charges with their ground state (8 atoms, 210 k-points, further k-points of its own for the field's response): 49 s on 16 vCPUs (AMD EPYC).", "pydefect, finite-size charge corrections, 8 runs: 2 to 3 s each on 4 vCPUs (AMD EPYC), summing to 17 s.", "Our DFT code, r²SCAN single point, 2 runs (64 atoms, 1 k-point): 38 s (charged cell) and 75 s on 4 vCPUs (Intel Xeon).", "Its runs, timed or not, include those on the perfect crystal, and any on an element, but not those behind its hull of competing phases."]}}